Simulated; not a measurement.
{"compound": "Sn(C16H36N3O)2", "formula": "C32H72N6O2Sn", "g_per_mol": 691.7, "ligands_with_charges_guessed_from_their_bond_lengths": {"C16H36N3O": "CC(C)(C)NCC([O-])(CNC(C)(C)C)CNC(C)(C)C, bound by 1 N and 1 O"}, "crystal": "The start is a measured structure (at 150 K, Hollingsworth et al., 2010, doi:10.1039/c003178j; COD 7025757). As it's used here, it's in P2_1/c and is made of molecules, with 4 C32H72N6O2Sn in a primitive cell.", "method": "Plane-wave PAW DFT in VASP 6.6.1, at 520 eV, without spin–orbit coupling. rev-vdW-DF2 relaxed the crystal, with its cell and in its starting symmetry unless a mode at Γ proved clearly unstable, and the free molecule. r²SCAN-D4, r²SCAN+rVV10 and, in all but the dearest crystals, PBE0-D4 are single points on those structures. The compound is taken to stay this crystal and to evaporate whole: melting, other crystal forms, the loss of a ligand and decomposition weren't calculated, so a value doesn't show that it can be sublimed. Each molecule is in a cube that keeps it over 9 Å from its images, with a dipole correction. The crystal's k-mesh is 2×1×1 for its energies, in a primitive cell of 10.8×15.5×23.4 Å, and repeats over at least 10.5 Å for its relaxation. PBE0's exact exchange is cut off at 7 Å in both phases. No larger or smaller molecule was tried in the vapour. Its vibrations weren't calculated, so it has no vapour pressure, and the crystal's stability is untested.", "known_errors": ["In a check against measurements, rev-vdW-DF2 met our marks for enthalpies and temperatures, but missed our mark for changes between like compounds. They're mostly halides, carbonyls, cyclopentadienyls and β-diketonates, with no amide or alkoxide. Some vibrations, single points and gases' shapes were redone after its first scores.", "On 69 measured crystals the enthalpy's mean error was 13% in rev-vdW-DF2, 13% in r²SCAN-D4, 19% in r²SCAN+rVV10 and 11% in PBE0-D4, with biases of +8%, +3%, +17% and +3%. Part of that is the measurements', as two of one compound differ by 13% on average, in the 39 that have several. In rev-vdW-DF2 the change between 92 like pairs was off by 14 kJ/mol (81% of its mean size), with the right sign in 40 of the 53 changes of 10 kJ/mol or more.", "On 29, the kelvins at which a measured pressure is reached were off by 8%, 12%, 8% and 12%, in that order of methods, and the pressures by a mean 1.0, 1.6, 1.0 and 1.7 powers of ten. For the 16 metal-organics, hypothetical packings included, log10 of the calculated pressure over the measured one averaged +1.2, +1.9, +0.1 and +2.4, and 9 M(acac)3's entropies of sublimation were 12 to 20% too high, which r²SCAN+rVV10's high enthalpies offset.", "Hypothetical packings were off by 24% in 25 enthalpies and 15% in 6 temperatures, in rev-vdW-DF2. The worst temperature, ZrBr4's, was off by -44%.", "A second DFT program, our DFT code, repeated 44 early crystals' static energies on the same structures. It differed by a mean 1.5% in r²SCAN+rVV10, but was always lower in rev-vdW-DF2: by 4 to 7% for compounds with carbon, and by up to 18% for halides.", "In small crystals, 680 eV (six tested) or finer grids (five) moved the static energies by 0.6% at most. Another 3 Å on the least vacuum and the mesh's least repeat (eleven) moved them by up to 0.3%, or 2% in SbI3. A larger cell for the vibrations moved six crystals' entropies by up to 1.6%, and their lowest optical modes by up to 7%, but in 39 whose first cell had forces of over 0.04 eV/Å it moved the entropy by up to 6%, and in 17 of those a low mode by 10 to 58%. ", "For a random 30 early molecules of over 35 atoms, a longer search of the gas's shapes, from another seed, gained at most 0.6 kJ/mol (0.3% of the static energy). "], "spin": {"net_unpaired_electrons": "0", "about": "No other spin of the crystal's own molecule was calculated."}, "sublimation": [{"change": "Sn(C16H36N3O)2, crystal → Sn(C16H36N3O)2, gas", "static_energy_kJ_per_mol": {"rev-vdW-DF2": 170.0, "r²SCAN-D4": 148.6, "r²SCAN+rVV10": 178.3, "PBE0-D4": 139.1, "range": "39.2 kJ/mol, 25% of their mean size"}, "enthalpy_at_298_K_kJ_per_mol_guessed_as_2RT_less": {"rev-vdW-DF2": 165.1, "r²SCAN-D4": 143.6, "r²SCAN+rVV10": 173.4, "PBE0-D4": 134.2, "range": "39.2 kJ/mol, 25% of their mean size"}}], "parts_of_the_first_static_energy_kJ_per_mol": {"parting_the_rigid_molecules_in_rev-vdW-DF2": 174.4, "their_relaxing_in_the_gas_in_rev-vdW-DF2": -4.4, "the_D4_term_of_r²SCAN-D4": 110.0, "the_D4_term_of_PBE0-D4": 166.2}, "in_rev-vdW-DF2": {"mean_bonds_Å": {"measured": {"Sn–O": 2.071, "Sn–N": 2.455}, "relaxed_crystal": {"Sn–O": 2.111, "Sn–N": 2.473}, "gas": {"Sn–O": 2.111, "Sn–N": 2.504}}, "crystal": {"density_g_per_cm3": 1.178, "short_contacts_between_molecules_Å": {"C···H": 2.75, "H···H": 2.29, "C···C": 3.51, "Sn···C": 4.4}, "space_group": "P2_1/c", "hall_symbol": "-P 2ybc", "cell_Å_and_degrees": [10.776, 15.479, 23.38, 90.0, 91.219, 90.0], "fractional_sites": "Sn 0.5542 0.7982 0.3154; O 0.5137 0.7304 0.3910; O 0.6311 0.6823 0.2844; N 0.4225 0.8132 0.4836; N 0.7560 0.6385 0.3994; N 0.6852 0.6604 0.1718; N 0.4342 0.5662 0.3360; N 0.7404 0.8143 0.3797; N 0.3762 0.7166 0.2769; C 0.2376 0.8939 0.5029; C 0.2318 0.7334 0.5145; C 0.3585 0.8236 0.5832; C 0.8053 0.4822 0.4187; C 0.9473 0.6013 0.4531; C 0.9219 0.5716 0.3483; C 0.7359 0.5808 0.0845; C 0.8349 0.7233 0.1086; C 0.8956 0.5912 0.1641; C 0.2802 0.4508 0.3221; C 0.2959 0.5360 0.4129; C 0.4595 0.4267 0.3905; C 0.7623 0.9715 0.3620; C 0.8826 0.8607 0.3081; C 0.9350 0.8893 0.4117; C 0.2778 0.8349 0.2199; C 0.1550 0.7030 0.2446; C 0.2239 0.8061 0.3220; C 0.5123 0.7441 0.4930; C 0.6701 0.6508 0.4462; C 0.6273 0.5890 0.2019; C 0.5201 0.5452 0.2906; C 0.5942 0.7354 0.4399; C 0.5533 0.6239 0.2529; C 0.3138 0.8146 0.5210; C 0.8552 0.5731 0.4056; C 0.7868 0.6379 0.1331; C 0.3701 0.4947 0.3648; C 0.6816 0.8145 0.4360; C 0.4349 0.6696 0.2298; C 0.8295 0.8845 0.3664; C 0.2588 0.7645 0.2649; H 0.3924 0.8071 0.4417; H 0.7079 0.6313 0.3610; H 0.7184 0.7014 0.2032; H 0.4754 0.6078 0.3653; H 0.2945 0.9527 0.5071; H 0.1541 0.9008 0.5291; H 0.2069 0.8882 0.4578; H 0.2001 0.7254 0.4696; H 0.1490 0.7382 0.5413; H 0.2821 0.6745 0.5275; H 0.4115 0.7664 0.5975; H 0.2787 0.8310 0.6115; H 0.4194 0.8805 0.5885; H 0.7549 0.4813 0.4592; H 0.8819 0.4351 0.4227; H 0.7414 0.4601 0.3843; H 0.9815 0.6671 0.4447; H 0.9048 0.6010 0.4956; H 0.0274 0.5571 0.4552; H 0.8565 0.5556 0.3129; H 0.9972 0.5233 0.3490; H 0.9622 0.6355 0.3392; H 0.7045 0.5178 0.1006; H 0.8088 0.5682 0.0532; H 0.6566 0.6120 0.0623; H 0.7585 0.7590 0.0873; H 0.9086 0.7116 0.0775; H 0.8741 0.7645 0.1431; H 0.9277 0.6286 0.2017; H 0.9744 0.5836 0.1352; H 0.8688 0.5263 0.1787; H 0.2201 0.4992 0.3007; H 0.2212 0.4039 0.3444; H 0.3304 0.4149 0.2891; H 0.3581 0.5696 0.4437; H 0.2439 0.4863 0.4363; H 0.2293 0.5838 0.3954; H 0.5167 0.3973 0.3572; H 0.4075 0.3742 0.4109; H 0.5219 0.4560 0.4231; H 0.6897 0.9701 0.3281; H 0.7187 0.9889 0.4025; H 0.8290 0.0229 0.3517; H 0.9307 0.7979 0.3103; H 0.9487 0.9103 0.2940; H 0.8078 0.8556 0.2754; H 0.9005 0.9103 0.4535; H 0.0062 0.9360 0.3987; H 0.9800 0.8258 0.4173; H 0.3539 0.8787 0.2330; H 0.1924 0.8736 0.2148; H 0.2990 0.8073 0.1778; H 0.1770 0.6728 0.2033; H 0.0672 0.7386 0.2385; H 0.1401 0.6512 0.2761; H 0.2134 0.7564 0.3555; H 0.1360 0.8418 0.3175; H 0.2964 0.8518 0.3367; H 0.4685 0.6799 0.4999; H 0.5709 0.7579 0.5313; H 0.7238 0.6541 0.4870; H 0.6026 0.5967 0.4505; H 0.6958 0.5416 0.2197; H 0.5640 0.5529 0.1727; H 0.4771 0.4956 0.2624; H 0.6095 0.5177 0.3069; H 0.6257 0.8736 0.4413; H 0.7507 0.8116 0.4717; H 0.4623 0.7153 0.1961; H 0.3722 0.6208 0.2102; H 0.7841 0.7544 0.3772; H 0.3608 0.6696 0.3078"}, "gas": {"Sn(C16H36N3O)2": {"search": "The learned potential OrbMol-v2 relaxed 40 shaken starts, with any groups turned, and no other isomer tried. DFT relaxed the shape that it has in the crystal's start, and the potential's lowest. They ended within 0.3 kJ/mol.", "ligand_atoms_at_bonding_distance": "Sn has 2 N and 2 O", "dipole_D": 0.83, "structure_Å": "Sn 0.542 -0.769 -1.118; O -0.697 0.924 -0.879; O 0.643 -0.848 0.990; N -1.370 2.467 -3.021; N 0.892 2.123 1.356; N 1.745 -2.998 2.249; N -2.246 -0.204 1.435; N 2.092 1.192 -0.965; N -1.433 -2.126 -0.394; C -2.240 4.427 -4.218; C -2.540 2.098 -5.088; C -3.853 2.854 -3.094; C 2.089 4.022 2.365; C 2.225 1.711 3.313; C 0.113 3.041 3.566; C 2.289 -4.497 4.116; C 3.911 -4.041 2.262; C 3.434 -2.260 3.958; C -4.428 -0.707 2.456; C -4.162 1.035 0.680; C -3.295 1.470 2.993; C 3.521 0.693 -2.933; C 4.104 -0.099 -0.621; C 4.302 2.333 -1.192; C -3.351 -3.681 -0.769; C -2.582 -2.058 -2.517; C -1.156 -4.046 -1.943; C -1.094 3.124 -1.752; C -0.072 2.825 0.512; C 0.567 -2.377 2.837; C -1.342 -0.821 2.403; C -0.143 2.234 -0.918; C -0.248 -1.681 1.723; C -2.501 2.968 -3.827; C 1.302 2.733 2.638; C 2.826 -3.430 3.156; C -3.508 0.395 1.911; C 1.253 2.231 -1.584; C -0.879 -2.760 0.814; C 3.495 1.046 -1.442; C -2.122 -2.993 -1.389; H -1.532 1.477 -2.794; H 0.605 1.140 1.489; H 2.119 -2.310 1.582; H -1.729 0.454 0.828; H -2.253 5.090 -3.338; H -3.014 4.783 -4.915; H -1.257 4.520 -4.707; H -3.362 2.402 -5.754; H -2.693 1.038 -4.821; H -1.588 2.178 -5.635; H -4.681 3.184 -3.742; H -3.878 3.473 -2.184; H -4.044 1.808 -2.801; H 1.455 4.808 1.926; H 2.923 3.823 1.673; H 2.503 4.421 3.305; H 1.699 0.754 3.470; H 3.106 1.511 2.683; H 2.570 2.081 4.291; H -0.588 3.749 3.098; H 0.460 3.489 4.511; H -0.440 2.119 3.808; H 1.541 -4.080 4.808; H 3.107 -4.915 4.723; H 1.819 -5.316 3.549; H 3.501 -4.889 1.693; H 4.766 -4.391 2.860; H 4.284 -3.293 1.542; H 3.814 -1.482 3.274; H 4.273 -2.606 4.583; H 2.694 -1.794 4.626; H -4.561 -1.501 1.704; H -5.417 -0.290 2.702; H -4.026 -1.164 3.373; H -3.496 1.793 0.235; H -5.112 1.522 0.949; H -4.364 0.272 -0.090; H -2.798 1.050 3.882; H -4.258 1.895 3.319; H -2.672 2.291 2.606; H 2.922 -0.208 -3.134; H 3.131 1.515 -3.552; H 4.557 0.498 -3.251; H 4.028 0.113 0.459; H 5.167 -0.234 -0.872; H 3.579 -1.047 -0.819; H 3.906 3.180 -1.773; H 5.353 2.189 -1.486; H 4.279 2.605 -0.124; H -3.065 -4.372 0.039; H -3.889 -4.264 -1.532; H -4.047 -2.934 -0.355; H -3.223 -1.254 -2.119; H -3.157 -2.616 -3.272; H -1.718 -1.590 -3.015; H -0.256 -3.571 -2.362; H -1.649 -4.619 -2.743; H -0.842 -4.759 -1.166; H -2.004 3.298 -1.133; H -0.623 4.108 -1.926; H 0.230 3.884 0.429; H -1.107 2.816 0.922; H 0.807 -1.602 3.600; H -0.059 -3.141 3.333; H -1.927 -1.478 3.070; H -0.822 -0.082 3.054; H 1.117 2.021 -2.657; H 1.696 3.242 -1.486; H -0.089 -3.478 0.538; H -1.651 -3.306 1.392; H 2.088 1.417 0.052; H -2.095 -1.406 -0.037"}}}, "run_times": ["r²SCAN single point on a molecule, to choose its spin, in VASP (113 atoms): 89 s on 32 vCPUs (AMD EPYC).", "rev-vdW-DF2 relaxation of a crystal and its cell in VASP (452 atoms): 4,750 s on 32 vCPUs (Intel Xeon).", "single points on a crystal, up to r²SCAN+rVV10, in VASP (452 atoms): 3,663 s on 32 vCPUs (Intel Xeon).", "single points on a crystal, up to PBE0, in VASP (452 atoms): 15,683 s on 32 vCPUs (AMD EPYC).", "rev-vdW-DF2 single point on a molecule in its crystal's shape, in VASP (113 atoms): 442 s on 32 vCPUs (Intel Xeon).", "a search of a molecule's shapes, with the learned potential OrbMol-v2 (113 atoms): 555 s on 8 vCPUs (AMD EPYC).", "rev-vdW-DF2 relaxation of a molecule in VASP, 2 runs (113 atoms): 1,499 to 2,362 s each on 32 vCPUs (AMD EPYC, Intel Xeon).", "single points on a molecule, up to r²SCAN+rVV10, in VASP (113 atoms): 1,092 s on 32 vCPUs (Intel Xeon).", "single points on a molecule, up to PBE0, in VASP (113 atoms): 3,203 s on 32 vCPUs (AMD EPYC)."]}